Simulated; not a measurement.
{"formula": "V9GaGeSi", "space_group": "Pmm2", "property": "Bader charges", "method": {"name": "r²SCAN, with Bader's analysis of the density", "program": "our DFT code", "known_error": "In our tests on over 100 crystals, our DFT code's and VASP's mean charges of an element differed by 0.01 e in the median, and by about 0.3 e at most, in perchlorates, where our DFT code's match a calculation with all the electrons."}, "notes": ["Sites are numbered by element in the order of the structure's list, and are given only where an element's atoms differ by 0.05 e or more.", "A Bader charge is not an oxidation state: in a salt it's usually smaller, and in an alloy it also counts how the atoms share the space.", "Our own script averages the atoms' charges, and gives any maximum of the density on a bond between two like atoms of a non-metal or metalloid to those atoms.", "Electrons between the atoms, as in an electride, count as an atom's unless the density has a maximum there."], "caution": "The crystal's structure or ground state is in some doubt; see the notes after the results.", "structure": {"cell": {"a": 4.726, "b": 4.721, "c": 14.17}, "sites": [["V", "1a", 0, 0, 0], ["V", "1a", 0, 0, 0.1631], ["V", "1a", 0, 0, 0.3289], ["V", "1a", 0, 0, 0.4958], ["V", "1a", 0, 0, 0.6645], ["V", "1a", 0, 0, 0.8317], ["V", "2f", 0.2475, 0.5, 0.4099], ["V", "2f", 0.2503, 0.5, 0.7473], ["V", "2f", 0.2554, 0.5, 0.0841], ["V", "2h", 0.5, 0.2454, 0.9175], ["V", "2h", 0.5, 0.2475, 0.5804], ["V", "2h", 0.5, 0.2549, 0.2446], ["Ga", "1b", 0, 0.5, 0.5792], ["Ga", "1b", 0, 0.5, 0.9155], ["Ge", "1c", 0.5, 0, 0.4122], ["Ge", "1c", 0.5, 0, 0.7484], ["Si", "1b", 0, 0.5, 0.2467], ["Si", "1c", 0.5, 0, 0.0816]], "relaxed_in": "r²SCAN", "starting_structure": "a calculated one from the Materials Project"}, "values": {"mean_charges_e": {"V": 0.45, "Ga": -1.18, "Ge": -1.42, "Si": -1.48}, "charges_of_unlike_sites_e": {"V1": 0.45, "V2": 0.47, "V3": 0.48, "V4": 0.45, "V5": 0.43, "V6": 0.44, "V7": 0.46, "V8": 0.43, "V9": 0.48, "V10": 0.44, "V11": 0.42, "V12": 0.5}, "mean_basin_volumes_Å3": {"V": 11.7, "Ga": 16.9, "Ge": 18.2, "Si": 17.6}}, "ground_state": {"method": "r²SCAN", "program": "our DFT code", "energy_above_hull_meV_per_atom": 19, "magnetic_order": "ferromagnetic", "kind_of_order_is_decided_in_this_method": false}, "notes_on_the_results": {"notes": ["The remaining notes are on the crystal's structure and ground state.", "The magnetic order is undecided, since the lowest states are too close to rank with confidence. DFT often gives a metal weak moments that the real one lacks, so this one's may not be real."]}, "run_times": {"this_property": ["Our DFT code, r²SCAN single point with Bader charges (24 atoms, 288 k-points, spin-polarised): 7.5 min on 16 vCPUs (Intel Xeon)."]}}